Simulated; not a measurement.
{"material": "BeCu on c-BN(110)", "family": "contacts to nitride semiconductors", "design": {"semiconductor": "c-BN", "face": "(110)", "contact": "BeCu"}, "name": "BeCu on c-BN(110)", "semiconductor": "c-BN", "semiconductor_face": "(110)", "contact": "BeCu", "contact_structure": "relaxed from COD 9008807", "contact_space_group": "Pm-3m", "spin": "none, so any magnetic order is left out", "terminating_element": null, "segregated_element": null, "method": "Periodic cells of alternating semiconductor and contact, each with two interfaces and its own orientation of the contact, which takes the strain. The learned potential PET-MAD chose each cell's endings and arrangement. Our DFT code then relaxed all but the semiconductor's middle in r²SCAN (PAW, 480 eV). A barrier joins r²SCAN's Fermi level to the bulk's HSE06 band edges through the electrostatic potential in that middle, with spin–orbit coupling in the valence edge. It and the interface energy are means of the cell's two interfaces. The interface energy is against the bulk semiconductor and the strained contact, whose strain energy is the learned potential's, at the chemical potentials given, which are in the middle of any range that is left free, and against the pure element for any added atoms. That with no reservoir has each cell at the potentials that favour it least, of those that the two crystals allow. A relaxation has settled once its forces are under 0.12 eV/Å and the next step promises under 0.03 eV, or once they are under 0.35 eV/Å and two steps have gained under 0.03 eV.", "check_against_measurements": {"summary": "This method failed its comparison with measurements on such contacts. Against published electron barriers of 13 contacts on GaN and AlN, it was 1.16 eV off (root mean square), though studies of n-type and p-type layers differ by more than that among themselves. Within one study, the difference between two contacts was 1.00 eV off, which is worse than the 0.42 eV of predicting none. AlGaN₂, BN, most compounds and interface energies are unchecked. That comparison came before the search was made to favour stoichiometric faces, and a rerun of most of its cases was still worse than predicting none. The calculated gaps of GaN and AlN are 3.15 and 5.61 eV, against a measured 3.43 (Liu et al., MRS Proceedings) and 6.02 (Physical Review B 82, 075208, 2010). So these values are this method's, and aren't known to be a real contact's.", "properties": {}}, "notes": ["with one cell, the barrier is that of the arrangement found, and another search could give a different one", "every interface is clean and at 0 K; the search lets the outer 3 to 4 Å of each crystal mix, which for a reactive metal can take up most or all of the contact, as that may be only 11 Å thick", "the search is short and can miss the lowest arrangement, and the barriers have no image lowering or band bending", "the k-mesh is shifted to leave out the zone's centre, so states at a band's very edge aren't sampled; a negative barrier means that the Fermi level lies in the band, and its size is rough", "VASP supplied the band edges' small steps from the k-mesh to the true extrema, and the spin–orbit shift", "in choosing the cells, any more or less N than a stoichiometric face has was priced at whichever end of the semiconductor's range of chemical potentials favours it least"], "electron_barrier_eV": 2.87, "hole_barrier_eV": 2.92, "hse06_band_gap_eV": 5.78, "interface_energy_J_per_m2": 3.09, "interface_energy_with_no_reservoir_J_per_m2": 3.22, "values_are": "means over the cells", "cells_without_a_result": 0, "barrier_standard_error_eV": 0.27, "barrier_standard_error_is": "from the 0.27 eV by which such a contact's cells usually scatter", "chemical_potentials_against_the_elements_eV": {"B": -1.32, "N": -1.32, "Be": -0.11, "Cu": -0.11}, "cells": [{"contact_face": "(100)", "contact_strains_percent": [1.4, -4.4], "area_angstrom2": 55.4, "formula": "B96Be48Cu40N96", "electron_barrier_eV": 2.87, "hole_barrier_eV": 2.92, "interface_energy_J_per_m2": 3.09, "k_mesh": [6, 4, 1], "largest_force_eV_per_angstrom": 0.129, "relaxation_settled": true, "thickest_mixed_layer_angstrom": 0.0, "contact_atoms": 88, "contact_atoms_over_3.6_angstrom_from_the_semiconductors": 56, "structure_from_the_learned_potential": {"lattice_angstrom": [[5.11, 0.0, 0.0], [0.0, 10.84, 0.0], [-1.283, -2.677, 35.73]], "species": ["Be", "Be", "Be", "Be", "Be", "Be", "Be", "Be", "Cu", "Cu", "Cu", "Cu", "Cu", "Cu", "Cu", "Cu", "Be", "Be", "Be", "Be", "Be", "Be", "Be", "Be", "N", "N", "B", "B", "N", "N", "B", "B", "N", "N", "B", "B", "N", "N", "N", "N", "B", "B", "N", "B", "N", "B", "B", "B", "N", "N", "N", "B", "N", "B", "B", "B", "N", "N", "B", "B", "N", "B", "B", "N", "B", "N", "B", "N", "B", "B", "N", "N", "N", "B", "B", "B", "N", "B", "B", "N", "N", "N", "N", "B", "N", "N", "N", "N", "N", "N", "B", "B", "B", "B", "B", "B", "N", "N", "N", "N", "N", "N", "B", "B", "B", "B", "B", "B", "N", "N", "N", "N", "N", "N", "B", "B", "B", "B", "B", "B", "N", "N", "N", "N", "N", "N", "B", "B", "B", "B", "B", "B", "N", "N", "N", "N", "N", "N", "B", "B", "B", "B", "B", "B", "N", "N", "N", "N", "N", "N", "B", "B", "B", "B", "B", "B", "N", "N", "B", "B", "N", "N", "N", "B", "N", "B", "B", "B", "N", "N", "B", "B", "N", "N", "B", "N", "B", "N", "B", "B", "B", "B", "N", "N", "B", "B", "B", "N", "N", "B", "N", "N", "B", "N", "B", "N", "B", "B", "B", "B", "N", "N", "N", "N", "B", "B", "N", "N", "B", "B", "N", "N", "B", "B", "N", "N", "Be", "Be", "Be", "Be", "Be", "Be", "Be", "Be", "Cu", "Cu", "Cu", "Cu", "Cu", "Cu", "Cu", "Cu", "Be", "Be", "Be", "Be", "Be", "Be", "Be", "Be", "Cu", "Cu", "Cu", "Cu", "Cu", "Cu", "Cu", "Cu", "Be", "Be", "Be", "Be", "Be", "Be", "Be", "Be", "Cu", "Cu", "Cu", "Cu", "Cu", "Cu", "Cu", "Cu", "Be", "Be", "Be", "Be", "Be", "Be", "Be", "Be", "Cu", "Cu", "Cu", "Cu", "Cu", "Cu", "Cu", "Cu"], "cartesian_positions_angstrom": [[2.56, 8.74, -14.008], [0.005, 8.74, -14.008], [2.56, 0.755, -13.866], [0.005, 0.755, -13.866], [0.004, 6.128, -13.691], [2.559, 6.128, -13.691], [0.004, 3.231, -13.474], [2.559, 3.231, -13.474], [3.836, 10.12, -12.666], [1.281, 10.12, -12.666], [3.836, 7.576, -12.476], [1.282, 7.576, -12.476], [3.837, 4.784, -12.244], [1.282, 4.783, -12.245], [3.838, 1.756, -12.163], [1.283, 1.756, -12.163], [2.556, 6.31, -11.14], [0.002, 6.31, -11.139], [2.559, 8.918, -11.137], [0.003, 8.917, -11.138], [0.001, 3.384, -11.058], [2.556, 3.384, -11.058], [2.558, 0.306, -10.93], [0.003, 0.307, -10.93], [2.556, 9.918, -9.611], [0.003, 9.916, -9.617], [3.83, 1.852, -9.575], [1.276, 1.852, -9.573], [-0.003, 2.697, -9.537], [2.553, 2.7, -9.536], [3.836, 9.078, -9.504], [1.28, 9.077, -9.509], [2.554, 6.246, -9.494], [0.002, 6.244, -9.493], [3.833, 5.469, -9.41], [1.279, 5.465, -9.412], [3.829, 8.104, -8.324], [1.275, 8.11, -8.327], [3.835, 0.876, -8.328], [1.28, 0.875, -8.327], [2.55, 7.226, -8.289], [2.559, 0.004, -8.286], [3.833, 4.466, -8.295], [-0.0, 7.228, -8.292], [1.279, 4.468, -8.293], [5.113, 0.002, -8.292], [2.555, 3.58, -8.28], [5.112, 3.581, -8.284], [2.557, 9.931, -7.03], [5.109, 9.929, -7.033], [2.552, 6.318, -7.012], [1.28, 9.032, -7.012], [5.108, 6.315, -7.017], [3.833, 9.029, -7.011], [3.824, 1.799, -7.011], [1.28, 1.796, -7.011], [-0.002, 2.693, -7.013], [2.548, 2.698, -7.011], [1.278, 5.41, -6.995], [3.829, 5.41, -6.995], [1.278, 8.12, -5.749], [5.112, 7.221, -5.737], [5.114, -0.004, -5.739], [3.831, 0.888, -5.748], [2.557, -0.006, -5.74], [3.832, 8.12, -5.745], [2.555, 7.222, -5.735], [1.284, 0.889, -5.748], [5.114, 3.603, -5.734], [2.554, 3.604, -5.737], [1.278, 4.51, -5.745], [3.833, 4.506, -5.742], [5.113, 9.931, -4.472], [3.836, 9.032, -4.464], [1.28, 9.029, -4.467], [3.832, 1.805, -4.467], [2.556, 9.931, -4.477], [3.834, 5.419, -4.464], [1.278, 1.803, -4.465], [5.112, 6.32, -4.47], [2.553, 2.706, -4.47], [5.11, 2.703, -4.468], [2.553, 6.321, -4.469], [1.278, 5.416, -4.465], [3.832, 4.517, -3.194], [3.832, 8.13, -3.194], [3.832, 0.903, -3.194], [1.278, 4.517, -3.194], [1.278, 8.13, -3.194], [1.278, 0.903, -3.194], [0.0, 7.227, -3.194], [0.0, 0.0, -3.194], [0.0, 3.613, -3.194], [2.555, 7.227, -3.194], [2.555, 0.0, -3.194], [2.555, 3.613, -3.194], [0.0, 6.323, -1.916], [0.0, 9.936, -1.916], [0.0, 2.71, -1.916], [2.555, 6.323, -1.916], [2.555, 9.936, -1.916], [2.555, 2.71, -1.916], [1.278, 9.033, -1.916], [1.278, 1.807, -1.916], [1.278, 5.42, -1.916], [3.832, 9.033, -1.916], [3.832, 1.807, -1.916], [3.832, 5.42, -1.916], [1.278, 8.13, -0.639], [1.278, 0.903, -0.639], [1.278, 4.517, -0.639], [3.832, 8.13, -0.639], [3.832, 0.903, -0.639], [3.832, 4.517, -0.639], [2.555, 0.0, -0.639], [2.555, 3.613, -0.639], [2.555, 7.227, -0.639], [5.11, 0.0, -0.639], [5.11, 3.613, -0.639], [5.11, 7.227, -0.639], [2.555, 9.936, 0.639], [2.555, 2.71, 0.639], [2.555, 6.323, 0.639], [0.0, 9.936, 0.639], [0.0, 2.71, 0.639], [0.0, 6.323, 0.639], [3.832, 1.807, 0.639], [3.832, 5.42, 0.639], [3.832, 9.033, 0.639], [1.278, 1.807, 0.639], [1.278, 5.42, 0.639], [1.278, 9.033, 0.639], [3.832, 0.903, 1.916], [3.832, 4.517, 1.916], [3.832, 8.13, 1.916], [1.278, 0.903, 1.916], [1.278, 4.517, 1.916], [1.278, 8.13, 1.916], [0.0, 3.613, 1.916], [0.0, 7.227, 1.916], [0.0, 0.0, 1.916], [2.555, 3.613, 1.916], [2.555, 7.227, 1.916], [2.555, 0.0, 1.916], [0.0, 2.71, 3.194], [0.0, 6.323, 3.194], [0.0, 9.936, 3.194], [2.555, 2.71, 3.194], [2.555, 6.323, 3.194], [2.555, 9.936, 3.194], [1.278, 5.42, 3.194], [1.278, 9.033, 3.194], [1.278, 1.807, 3.194], [3.832, 5.42, 3.194], [3.832, 9.033, 3.194], [3.832, 1.807, 3.194], [1.278, 8.125, 4.469], [3.834, 8.126, 4.469], [2.558, -0.004, 4.465], [5.112, -0.001, 4.463], [3.833, 0.901, 4.472], [3.833, 4.511, 4.472], [1.277, 4.512, 4.476], [0.002, 7.225, 4.463], [1.28, 0.9, 4.473], [2.558, 7.226, 4.463], [5.111, 3.615, 4.462], [2.556, 3.614, 4.464], [2.554, 9.927, 5.742], [5.108, 9.928, 5.737], [1.276, 9.028, 5.732], [3.833, 9.03, 5.729], [2.556, 6.309, 5.74], [5.109, 6.31, 5.742], [3.833, 5.417, 5.735], [5.109, 2.708, 5.744], [1.279, 1.812, 5.734], [2.557, 2.707, 5.746], [1.279, 5.42, 5.737], [3.834, 1.809, 5.734], [5.113, 0.0, 6.986], [2.553, -0.001, 6.99], [3.83, 8.12, 6.998], [1.278, 8.116, 7.0], [5.11, 7.227, 6.998], [2.556, 7.223, 6.997], [-0.002, 3.622, 7.003], [3.831, 0.903, 7.008], [1.279, 0.908, 7.011], [2.554, 3.622, 7.004], [3.829, 4.514, 7.024], [1.275, 4.515, 7.027], [1.272, 9.0, 8.269], [5.108, 9.896, 8.284], [3.833, 9.002, 8.269], [2.55, 9.89, 8.286], [3.825, 5.435, 8.276], [1.271, 5.439, 8.273], [3.832, 1.812, 8.287], [1.277, 1.815, 8.287], [5.102, 6.306, 8.307], [2.547, 6.304, 8.308], [5.109, 2.698, 8.318], [2.554, 2.699, 8.32], [5.111, 0.057, 9.399], [2.552, 0.055, 9.4], [3.832, 0.828, 9.491], [1.278, 0.834, 9.492], [2.556, 3.677, 9.499], [5.11, 3.676, 9.498], [1.274, 8.123, 9.522], [3.827, 8.126, 9.522], [5.104, 7.273, 9.568], [2.552, 7.27, 9.569], [3.832, 4.514, 9.605], [1.278, 4.514, 9.597], [3.839, 5.754, 10.906], [1.284, 5.753, 10.904], [3.834, 8.827, 11.034], [1.279, 8.827, 11.034], [3.835, 3.519, 11.137], [1.28, 3.52, 11.136], [3.834, 0.88, 11.145], [1.279, 0.881, 11.146], [0.005, 7.208, 12.139], [2.56, 7.208, 12.139], [0.003, 10.179, 12.252], [2.558, 10.179, 12.252], [5.112, 2.18, 12.471], [2.557, 2.18, 12.471], [0.003, 4.75, 12.65], [2.558, 4.75, 12.65], [1.279, 8.625, 13.507], [3.834, 8.625, 13.507], [1.279, 0.695, 13.663], [3.834, 0.695, 13.663], [3.835, 6.229, 13.857], [1.28, 6.229, 13.857], [3.835, 3.406, 13.978], [1.28, 3.407, 13.978], [2.557, 4.858, 15.223], [2.557, 1.936, 15.134], [2.556, 10.074, 14.921], [2.557, 7.543, 15.212], [5.112, 4.858, 15.223], [5.112, 1.936, 15.134], [5.111, 10.074, 14.921], [5.112, 7.543, 15.212], [3.834, 6.166, 16.606], [3.834, 3.376, 16.438], [3.834, 0.534, 16.397], [3.834, 8.928, 16.532], [1.279, 6.166, 16.606], [1.279, 3.376, 16.438], [1.279, 0.534, 16.397], [1.279, 8.928, 16.532], [2.556, 4.675, 17.874], [2.556, 1.983, 17.744], [2.556, 10.24, 17.91], [2.556, 7.551, 17.914], [5.111, 4.675, 17.874], [5.111, 1.983, 17.744], [5.111, 10.24, 17.91], [5.111, 7.551, 17.914], [3.833, 6.092, 19.2], [3.833, 3.21, 19.216], [3.833, 0.796, 19.244], [3.833, 8.933, 19.264], [1.278, 6.092, 19.2], [1.278, 3.21, 19.216], [1.278, 0.796, 19.244], [1.278, 8.933, 19.264], [2.555, 4.631, 20.495], [2.554, 1.993, 20.8], [2.555, 10.303, 20.615], [2.555, 7.52, 20.516], [5.11, 4.631, 20.495], [5.109, 1.993, 20.8], [5.11, 10.303, 20.615], [5.11, 7.52, 20.516]]}, "structure_relaxed_in_r2scan": {"lattice_angstrom": [[5.11, 0.0, 0.0], [0.0, 10.84, 0.0], [-1.278, -2.703, 35.758]], "species": ["Be", "Be", "Be", "Be", "Be", "Be", "Be", "Be", "Cu", "Cu", "Cu", "Cu", "Cu", "Cu", "Cu", "Cu", "Be", "Be", "Be", "Be", "Be", "Be", "Be", "Be", "N", "N", "B", "B", "N", "N", "B", "B", "N", "N", "B", "B", "N", "N", "N", "N", "B", "B", "N", "B", "N", "B", "B", "B", "N", "N", "N", "B", "N", "B", "B", "B", "N", "N", "B", "B", "N", "B", "B", "N", "B", "N", "B", "N", "B", "B", "N", "N", "N", "B", "B", "B", "N", "B", "B", "N", "N", "N", "N", "B", "N", "N", "N", "N", "N", "N", "B", "B", "B", "B", "B", "B", "N", "N", "N", "N", "N", "N", "B", "B", "B", "B", "B", "B", "N", "N", "N", "N", "N", "N", "B", "B", "B", "B", "B", "B", "N", "N", "N", "N", "N", "N", "B", "B", "B", "B", "B", "B", "N", "N", "N", "N", "N", "N", "B", "B", "B", "B", "B", "B", "N", "N", "N", "N", "N", "N", "B", "B", "B", "B", "B", "B", "N", "N", "B", "B", "N", "N", "N", "B", "N", "B", "B", "B", "N", "N", "B", "B", "N", "N", "B", "N", "B", "N", "B", "B", "B", "B", "N", "N", "B", "B", "B", "N", "N", "B", "N", "N", "B", "N", "B", "N", "B", "B", "B", "B", "N", "N", "N", "N", "B", "B", "N", "N", "B", "B", "N", "N", "B", "B", "N", "N", "Be", "Be", "Be", "Be", "Be", "Be", "Be", "Be", "Cu", "Cu", "Cu", "Cu", "Cu", "Cu", "Cu", "Cu", "Be", "Be", "Be", "Be", "Be", "Be", "Be", "Be", "Cu", "Cu", "Cu", "Cu", "Cu", "Cu", "Cu", "Cu", "Be", "Be", "Be", "Be", "Be", "Be", "Be", "Be", "Cu", "Cu", "Cu", "Cu", "Cu", "Cu", "Cu", "Cu", "Be", "Be", "Be", "Be", "Be", "Be", "Be", "Be", "Cu", "Cu", "Cu", "Cu", "Cu", "Cu", "Cu", "Cu"], "cartesian_positions_angstrom": [[2.555, 8.769, -13.986], [0.0, 8.769, -13.986], [2.555, 0.802, -13.831], [0.0, 0.802, -13.831], [0.0, 6.166, -13.673], [2.555, 6.166, -13.673], [0.0, 3.238, -13.441], [2.555, 3.238, -13.441], [3.833, 10.155, -12.66], [1.278, 10.155, -12.66], [3.833, 7.608, -12.435], [1.278, 7.607, -12.435], [3.833, 4.813, -12.256], [1.278, 4.813, -12.256], [3.833, 1.78, -12.104], [1.278, 1.78, -12.104], [2.555, 6.252, -11.122], [0.0, 6.252, -11.122], [2.555, 8.95, -11.128], [0.0, 8.95, -11.128], [0.0, 3.454, -11.028], [2.555, 3.454, -11.028], [2.555, 0.328, -10.91], [0.0, 0.327, -10.91], [2.555, 9.954, -9.613], [-0.0, 9.953, -9.613], [3.832, 1.862, -9.598], [1.278, 1.862, -9.598], [-0.0, 2.716, -9.541], [2.555, 2.717, -9.54], [3.832, 9.096, -9.533], [1.278, 9.097, -9.533], [2.555, 6.262, -9.493], [0.0, 6.262, -9.493], [3.832, 5.471, -9.443], [1.278, 5.472, -9.443], [3.833, 8.139, -8.326], [1.278, 8.14, -8.325], [3.832, 0.897, -8.314], [1.278, 0.899, -8.314], [2.555, 7.243, -8.319], [2.554, 0.027, -8.297], [3.833, 4.484, -8.29], [0.001, 7.242, -8.319], [1.277, 4.484, -8.289], [5.111, 0.027, -8.297], [2.555, 3.596, -8.296], [5.11, 3.594, -8.296], [2.556, 9.939, -7.031], [5.109, 9.94, -7.031], [2.556, 6.333, -7.021], [1.277, 9.041, -7.028], [5.109, 6.331, -7.021], [3.832, 9.04, -7.028], [3.832, 1.808, -7.023], [1.278, 1.809, -7.022], [0.0, 2.703, -7.009], [2.555, 2.704, -7.009], [1.278, 5.425, -7.014], [3.832, 5.423, -7.014], [1.278, 8.135, -5.752], [5.111, 7.23, -5.751], [5.111, -0.0, -5.743], [3.833, 0.897, -5.749], [2.554, 0.0, -5.744], [3.832, 8.133, -5.752], [2.554, 7.229, -5.75], [1.278, 0.899, -5.747], [5.111, 3.61, -5.742], [2.555, 3.611, -5.743], [1.277, 4.518, -5.743], [3.833, 4.517, -5.742], [5.11, 9.934, -4.469], [3.832, 9.033, -4.472], [1.278, 9.034, -4.471], [3.832, 1.804, -4.471], [2.556, 9.935, -4.47], [3.833, 5.423, -4.468], [1.278, 1.806, -4.469], [5.11, 6.328, -4.471], [2.556, 2.709, -4.467], [5.109, 2.707, -4.466], [2.555, 6.328, -4.47], [1.278, 5.423, -4.468], [3.832, 4.517, -3.194], [3.832, 8.13, -3.194], [3.832, 0.903, -3.194], [1.278, 4.517, -3.194], [1.278, 8.13, -3.194], [1.278, 0.903, -3.194], [0.0, 7.227, -3.194], [0.0, 0.0, -3.194], [0.0, 3.613, -3.194], [2.555, 7.227, -3.194], [2.555, 0.0, -3.194], [2.555, 3.613, -3.194], [0.0, 6.323, -1.916], [0.0, 9.936, -1.916], [0.0, 2.71, -1.916], [2.555, 6.323, -1.916], [2.555, 9.936, -1.916], [2.555, 2.71, -1.916], [1.278, 9.033, -1.916], [1.278, 1.807, -1.916], [1.278, 5.42, -1.916], [3.832, 9.033, -1.916], [3.832, 1.807, -1.916], [3.832, 5.42, -1.916], [1.278, 8.13, -0.639], [1.278, 0.903, -0.639], [1.278, 4.517, -0.639], [3.832, 8.13, -0.639], [3.832, 0.903, -0.639], [3.832, 4.517, -0.639], [2.555, 0.0, -0.639], [2.555, 3.613, -0.639], [2.555, 7.227, -0.639], [5.11, 0.0, -0.639], [5.11, 3.613, -0.639], [5.11, 7.227, -0.639], [2.555, 9.936, 0.639], [2.555, 2.71, 0.639], [2.555, 6.323, 0.639], [0.0, 9.936, 0.639], [0.0, 2.71, 0.639], [0.0, 6.323, 0.639], [3.832, 1.807, 0.639], [3.832, 5.42, 0.639], [3.832, 9.033, 0.639], [1.278, 1.807, 0.639], [1.278, 5.42, 0.639], [1.278, 9.033, 0.639], [3.832, 0.903, 1.916], [3.832, 4.517, 1.916], [3.832, 8.13, 1.916], [1.278, 0.903, 1.916], [1.278, 4.517, 1.916], [1.278, 8.13, 1.916], [0.0, 3.613, 1.916], [0.0, 7.227, 1.916], [0.0, 0.0, 1.916], [2.555, 3.613, 1.916], [2.555, 7.227, 1.916], [2.555, 0.0, 1.916], [0.0, 2.71, 3.194], [0.0, 6.323, 3.194], [0.0, 9.936, 3.194], [2.555, 2.71, 3.194], [2.555, 6.323, 3.194], [2.555, 9.936, 3.194], [1.278, 5.42, 3.194], [1.278, 9.033, 3.194], [1.278, 1.807, 3.194], [3.832, 5.42, 3.194], [3.832, 9.033, 3.194], [3.832, 1.807, 3.194], [1.276, 8.13, 4.467], [3.833, 8.13, 4.466], [2.555, 0.002, 4.47], [5.11, 0.004, 4.469], [3.832, 0.908, 4.471], [3.832, 4.515, 4.469], [1.279, 4.514, 4.469], [0.0, 7.225, 4.469], [1.278, 0.908, 4.47], [2.554, 7.227, 4.468], [5.11, 3.614, 4.472], [2.555, 3.612, 4.473], [2.555, 9.937, 5.745], [5.109, 9.938, 5.743], [1.277, 9.03, 5.745], [3.832, 9.03, 5.744], [2.555, 6.314, 5.74], [5.11, 6.316, 5.744], [3.833, 5.417, 5.744], [5.11, 2.713, 5.752], [1.277, 1.808, 5.752], [2.555, 2.711, 5.754], [1.277, 5.417, 5.744], [3.833, 1.808, 5.752], [5.11, 0.002, 7.017], [2.554, 0.003, 7.018], [3.831, 8.119, 7.006], [1.279, 8.119, 7.006], [5.11, 7.226, 7.017], [2.555, 7.223, 7.016], [-0.0, 3.617, 7.03], [3.832, 0.911, 7.023], [1.277, 0.912, 7.023], [2.555, 3.617, 7.03], [3.832, 4.515, 7.03], [1.277, 4.515, 7.03], [1.277, 9.009, 8.294], [5.11, 9.898, 8.289], [3.833, 9.008, 8.294], [2.556, 9.897, 8.289], [3.833, 5.445, 8.292], [1.278, 5.445, 8.292], [3.833, 1.818, 8.328], [1.278, 1.819, 8.328], [5.11, 6.316, 8.304], [2.555, 6.316, 8.305], [5.11, 2.717, 8.332], [2.556, 2.717, 8.332], [5.11, 0.044, 9.445], [2.555, 0.042, 9.444], [3.832, 0.834, 9.501], [1.278, 0.834, 9.502], [2.555, 3.682, 9.538], [5.11, 3.682, 9.538], [1.278, 8.129, 9.537], [3.832, 8.129, 9.537], [5.11, 7.272, 9.592], [2.555, 7.272, 9.593], [3.833, 4.539, 9.612], [1.278, 4.54, 9.612], [3.833, 5.777, 10.892], [1.278, 5.777, 10.892], [3.833, 8.879, 11.011], [1.278, 8.879, 11.011], [3.832, 3.552, 11.139], [1.278, 3.552, 11.139], [3.832, 0.815, 11.135], [1.278, 0.814, 11.135], [0.0, 7.224, 12.124], [2.555, 7.224, 12.125], [0.0, 10.186, 12.257], [2.555, 10.186, 12.257], [5.11, 2.198, 12.42], [2.555, 2.198, 12.42], [0.0, 4.769, 12.657], [2.555, 4.769, 12.657], [1.278, 8.649, 13.492], [3.832, 8.649, 13.492], [1.278, 0.723, 13.636], [3.833, 0.723, 13.636], [3.832, 6.256, 13.846], [1.278, 6.256, 13.846], [3.832, 3.392, 13.964], [1.278, 3.393, 13.963], [2.555, 4.877, 15.201], [2.555, 1.924, 15.144], [2.555, 10.095, 14.908], [2.555, 7.562, 15.214], [5.11, 4.877, 15.201], [5.11, 1.924, 15.144], [5.11, 10.095, 14.908], [5.11, 7.562, 15.214], [3.832, 6.176, 16.609], [3.832, 3.383, 16.433], [3.832, 0.554, 16.428], [3.832, 8.939, 16.547], [1.278, 6.176, 16.609], [1.278, 3.383, 16.433], [1.278, 0.554, 16.428], [1.278, 8.939, 16.547], [2.555, 4.681, 17.884], [2.555, 2.007, 17.765], [2.555, 10.25, 17.936], [2.555, 7.551, 17.929], [5.11, 4.681, 17.884], [5.11, 2.007, 17.765], [5.11, 10.25, 17.936], [5.11, 7.551, 17.929], [3.832, 6.096, 19.228], [3.832, 3.223, 19.254], [3.832, 0.808, 19.268], [3.832, 8.938, 19.278], [1.278, 6.096, 19.228], [1.278, 3.223, 19.254], [1.278, 0.808, 19.268], [1.278, 8.938, 19.278], [2.555, 4.64, 20.53], [2.555, 1.987, 20.862], [2.555, 10.308, 20.634], [2.555, 7.537, 20.566], [5.11, 4.64, 20.53], [5.11, 1.987, 20.862], [5.11, 10.308, 20.633], [5.11, 7.537, 20.566]]}}], "notes_on_the_results": {"notes": ["the search could add or remove atoms at the chemical potentials given, as if from a reservoir, and the interface energy includes what that gained; had the two crystals been their only source, with pure elements left over, the same cells would give 3.22 J/m², or less if those elements reacted in turn"]}, "run_times": ["structure search with the learned potential PET-MAD, 5 runs (118 to 280 atoms): 956 to 1,295 s each on 16 vCPUs (AMD EPYC, Intel Xeon).", "r²SCAN relaxation in our DFT code (280 atoms): 1,178 s on 16 vCPUs (Intel Xeon).", "r²SCAN single point in our DFT code (280 atoms): 3,777 s on 16 vCPUs (Intel Xeon)."]}